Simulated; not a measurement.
{"formula": "Cu2NiO4", "space_group": "I4_1/a", "property": "altermagnetism and spin splitting", "method": {"name": "r²SCAN+U (U = 3 eV on Cu and 2.4 eV on Ni)", "program": "dft", "known_error": "Its classing of a given order agreed with a second analysis for all 137 antiferromagnets in our tests, so it is as sure as the calculated order and structure."}, "notes": ["These values belong to the calculated collinear order, which may well not be the real one, and another order would have others.", "The remaining notes are on the crystal's structure and ground state.", "In our tests on oxides of divalent Mn or Ni, the gap in r²SCAN with a U was mostly too narrow, by up to 1.8 eV.", "r²SCAN+U can choose the wrong magnetic order, or give one to a crystal that really has none."], "structure": {"origin_choice": 2, "cell": {"a": 5.286, "c": 9.635}, "sites": [["Cu", "8c", 0, 0, 0], ["Ni", "4b", 0, 0.25, 0.625], ["O", "16f", 0.1753, 0.049, 0.8375]], "relaxed_in": "r²SCAN+U (U = 3 eV on Cu and 2.4 eV on Ni)", "starting_structure": "a calculated one from the Materials Project"}, "values": {"is_altermagnet": false, "largest_spin_moment_within_a_sphere_μB": 1.7}, "ground_state": {"method": "r²SCAN+U", "program": "dft", "energy_above_hull_meV_per_atom": 145, "magnetic_order": "antiferromagnetic"}, "notes_on_the_results": {"notes": ["In the calculated order, spins are opposed in all of the Ni–Ni pairs at 3.58 Å. The real crystal's pattern can be another.", "It isn't an altermagnet, since an inversion takes one spin's atoms to the other's, which makes the two spins' bands the same at every k-point. None of the orders that were searched is one."]}}